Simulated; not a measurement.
{"formula": "Bi2Se2S", "space_group": "R3m", "property": "point defect", "of": {"defect": "interstitial Se"}, "method": {"name": "r²SCAN+rVV10 supercell at one k-point, searched from several starting structures in PBEsol, corrected for its size, and set against HSE06's band edges", "program": "VASP 6.6.1, with our DFT code for the band edges and the permittivity, and pydefect 0.10.1 for the correction"}, "notes": ["Charges from +4 to −2 were calculated, in a supercell of 50 atoms whose images lie 10.9 Å apart. There, at one mean-value k-point, away from Γ, VASP relaxed 35 defect structures with PBEsol, and then, with r²SCAN+rVV10, the best at each charge that the defect held. A relaxation stops, often at its first step in the second functional, once it is predicted to gain under 4 meV more in the first or 8 meV in the second, and that gain is counted. One that runs out of steps may have up to 50 meV left. The size correction (after Kumagai and Oba) uses a static permittivity of 13 to 83 by axis.", "The remaining notes are on the crystal's structure and ground state.", "The ground state's two gaps alone don't show whether spin–orbit coupling has inverted the bands.", "Without spin–orbit coupling, the gap in r²SCAN+rVV10 of a compound of Pb, Bi or Po can be far wider than the real one, as it is in PbTe and Bi₂Te₃.", "With spin–orbit coupling a gap in r²SCAN+rVV10 is usually too narrow, unless the bands are inverted, so it needn't be nearer the real one than the gap without."], "caution": "Some of these results are doubtful; see the notes after them.", "structure": {"cell": {"a": 4.104, "c": 28.899}, "sites": [["Bi", "3a", 0, 0, 0], ["Bi", "3a", 0, 0, 0.1981], ["Se", "3a", 0, 0, 0.3876], ["Se", "3a", 0, 0, 0.5985], ["S", "3a", 0, 0, 0.8168]], "relaxed_in": "r²SCAN+rVV10", "starting_structure": "a calculated one from the Open Quantum Materials Database"}, "values": {"host_band_gap_eV": 1.11, "stable_charges": [4, 2, 0, -2], "further_charges_may_be_stable": true, "transition_levels": [{"charges": "+4/+2", "above_valence_band_eV": 0.31, "below_conduction_band_eV": 0.8}, {"charges": "+2/0", "above_valence_band_eV": 0.41, "below_conduction_band_eV": 0.7}, {"charges": "0/-2", "above_valence_band_eV": 1.02, "below_conduction_band_eV": 0.09}], "formation_energy_with_fermi_level_at_valence_band_top_eV": {"+4": -0.15, "+3": 0.31, "+2": 0.47, "+1": 1.14, "0": 1.29, "-1": 2.77, "-2": 3.33}, "formation_energy_with_fermi_level_in_mid_gap_eV": 1.29, "growth_for_these_energies": {"favours_the_defect": "most", "chemical_potentials_from_elements_at_0_K_eV": {"Se": 0.0}, "in_equilibrium_with": ["the phases into which the crystal would decompose, in its place", "elemental Se"]}, "opposite_growth": {"chemical_potentials_from_elements_at_0_K_eV": {"Se": -0.73}, "in_equilibrium_with": ["the phases into which the crystal would decompose, in its place", "elemental Bi", "solid Bi₂Se₃ from the Materials Project"], "adds_to_formation_energy_eV": 0.73}}, "ground_state": {"method": "r²SCAN+rVV10", "program": "our DFT code", "energy_above_hull_meV_per_atom": 23, "magnetic_order": "none"}, "notes_on_the_results": {"notes": ["Aligned by the mean electrostatic potential, HSE06's valence-band top lies 0.19 eV below r²SCAN+rVV10's, and its conduction-band bottom 0.06 eV above r²SCAN+rVV10's, whose gap is 0.87 eV with the supercell's settings. These values leave out spin–orbit coupling, which narrows the ground state's gap by 0.65 eV. Unless it is said below, a deep level stays put while those edges move, so its depth changes by that edge's shift.", "The level (+4/+2) takes more than one electron at once (negative U), and there the charge +3 lies 0.15 eV higher. The level (+2/0) takes more than one electron at once (negative U), and there the charge +1 lies 0.26 eV higher. The level (0/−2) takes more than one electron at once (negative U), and there the charge −1 lies 0.46 eV higher.", "At a charge of −2, it has 3 Bi at 2.66 to 3.03 Å and 2 Se at 3.07 Å, and one Bi atom has moved 2.2 Å away from it. At a charge of 0, it has 1 S at 2.23 Å, and one S atom has moved 1.2 Å away from it. At a charge of +2, it has 1 S at 2.27 Å and 2 Se at 2.53 to 2.57 Å. At a charge of +4, it has 3 S at 2.29 to 2.73 Å and 2 Se at 2.59 to 2.91 Å.", "These energies put the crystal 21 meV per atom above its competing phases of other formulas, which is within the functional's error, so it is taken as level with them, which narrows the chemical potentials' range or fixes them.", "At a charge of −2 the defect can capture a hole from the valence-band top, which frees 0.56 eV. Its luminescence isn't settled, since with the atoms held the charge of −1 didn't stay on the defect, so these numbers are only for information. The atoms then move, by 7.4 amu^½ Å in mass-weighted distance, and give 0.37 eV to phonons, so the emission peaks at 0.19 eV. Of that relaxation, 0.04 eV is the correction for the cell's size, mostly for the ions' polarisation beyond it. The motion and its forces are only those within the cell. By the forces that set off that motion, the phonons' mean energy is 11 meV, and so the Huang–Rhys factor is 32. That makes the band 0.15 eV wide at half its height in the cold, and 0.33 eV at 300 K. The two states' parabolas cross 0.03 eV up, which is the classical barrier to capture without light. Any error in HSE06's gap passes into these energies. This capture is at the level (−1/−2), 0.56 eV above the valence-band top and 0.55 eV below the conduction-band bottom. That isn't among the levels above, since the state at a charge of −1 misses being stable by 0.46 eV where it comes nearest. In that state, with one unpaired electron and 61% of the atoms' spin on two Se, it has 3 Bi at 2.66 to 3.02 Å and 3 Se at 3.09 Å, and one Bi atom has moved 2.3 Å away from it.", "That near the conduction-band bottom, and at so high a charge, (0/−2) may not lie in the gap at all, given the error of the correction for the cell's size. The search stops at a charge of +4, though the defect has more electrons to lose. So a level may be missing, and the formation energy too high where the Fermi level is low. Not every starting structure settled in the search for a distortion that traps a hole at a charge of −2, so a lower state at a charge of −1 may have been missed.", "With the Fermi level less than 0.04 eV above the valence-band top its energy is below zero, so it would form until it had pushed the Fermi level back.", "Each charge's spin was chosen at a k-point that splits degenerate levels, and in PBEsol unless another came close there, so a higher one may be the true one. Only its likeliest places were calculated, so a lower one may have been missed. At a charge of −2 it has pushed one Bi so far that it may have taken that atom's site, and left that atom as the interstitial. The two may then cost less apart. Only the nearest neighbours are listed, so longer bonds may be left out.", "The remaining notes are on the crystal's structure and ground state.", "The crystal lies 23 meV per atom above another structure of this formula, one built by analogy with a form of Bi₂Te₂S, in space group R-3m."], "on_the_method": {"known_error": "This sort of defect wasn't checked systematically, but donors' levels deeper than 0.1 eV were 0.4 eV from measured ones on average, and anion vacancies' 0.6 eV; formation energies were 0.5 eV off for Schottky and Frenkel pairs, nearly all in halides, and a like calculation of neutral oxygen vacancies was 0.8 eV off."}}, "run_times": {"this_property": ["Our DFT code, r²SCAN single point, 2 runs (5 atoms): 7 s (100 k-points) and 9 s (338 k-points) on 4 vCPUs (AMD EPYC).", "Our DFT code, r²SCAN single point with band energies, 2 runs (5 atoms, 200 k-points): 10 s (bands at 7 k-points) and 19 s (bands at 104 k-points) on 4 vCPUs (AMD EPYC).", "Our DFT code, HSE06 single point with band energies (5 atoms, 121 k-points, bands at 5 k-points): 90 s on 16 vCPUs (AMD EPYC).", "Our DFT code, r²SCAN single point with band energies (5 atoms, 144 k-points, bands at 4 k-points): 7 s on 4 vCPUs (AMD EPYC).", "Our DFT code, r²SCAN DFPT Γ-point phonons, permittivity and Born charges with their ground state (5 atoms, 200 k-points, 675-point k-mesh for the density and further k-points of its own for the field's response): 69 s on 16 vCPUs (AMD EPYC).", "pydefect, finite-size charge corrections, 36 runs: 2 to 4 s each on 4 vCPUs, summing to 97 s.", "Its runs, timed or not, include those on the perfect crystal, and any on an element, but not those behind its hull of competing phases."]}}